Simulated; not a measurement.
{"material": "amorphous SiO₂/largely crystalline HfO₂ with an oxide layer of 50% Ga and 50% Sr", "family": "dipole layers between amorphous silica and largely crystalline hafnia", "design": {"dopant": "Sr", "codopant": "Ga", "share": 50}, "added_cations_1e14_per_cm2": {"Ga": 3.63, "Sr": 3.63}, "method": "Learned potentials made this structure. NEP89 quenched the two films, and PET-MAD relaxed them, and then, with every mass set to 25 u, melted the middle of the stack at 5000 K, held it at 3200 K for 4.5 ps, cooled it to 1400 K in 9 ps and then to 100 K, and relaxed it. r²SCAN at 500 eV (PAW, Γ point, dipole correction) then relaxed it for up to 12 steps, towards 0.12 eV/Å. Atoms tagged 0 stayed where the potentials put them, and those tagged 2 moved as one body. The undoped stacks' and crystalline oxides' values were calculated beforehand in the DFT code, with the same PAW files. A threshold shift is the vacuum step of a blank, which is the same stack with a layer of HfO₂, less this stack's.", "check_against_measurements": "This method missed its check: for six elements, differences between mean shifts were 0.32 V off, where 0.25 was allowed and predicting no change gives 0.44. That supports a large change's direction, and not its size. The other quantities are unchecked. No measured shift was compared for Ga. Measured with Sr alone, in other stacks: the most negative of five caps of unknown dose (Kirsch et al., Applied Physics Letters, 2008), whose shifts were 0.25 to 0.6 V in size (Sivasubramani et al., VLSI Symposium 2007).", "limits": "There is no silicon channel, gate metal or fixed charge, and the layer was put at the interface by hand. The potentials have no explicit long-range electrostatics. PET-MAD's energies favour large dipoles more than r²SCAN's do, so it probably exaggerates differences between layers. The slab's free faces can set its gap. The melt's height is fixed by an assumed volume for each oxide, which the added thickness mostly repeats.", "note": "This is one small glass. Its step scatters from glass to glass by 0.6 to 1.2 V, depending on the layer, so only the mean of many is a prediction. A state's shares are as the DFT code divides it among the atoms, and another division would give other shares.", "zero_of_the_shifts": "The blank only adds HfO₂ to HfO₂, which should shift nothing, yet its vacuum step lies 0.26 ± 0.05 V from that of the stack with no layer, for an unknown cause. So the zero of these shifts is unsure by about that much, and those from the blank were mostly more negative than the measured ones.", "threshold_shift_of_all_cells_V": {"mean": -0.615, "standard_error": 0.08, "cells": 128, "mean_from_the_stack_with_no_layer": -0.35}, "r2SCAN": {"vacuum_step_hafnia_less_silica_eV": -0.427, "slab_gap_eV": 3.701, "highest_filled_state_shares": {"O": 0.95, "Si": 0.0, "Hf": 0.05, "Ga": 0.0, "Sr": 0.0}, "lowest_empty_state_shares": {"O": 0.57, "Si": 0.03, "Hf": 0.19, "Ga": 0.15, "Sr": 0.06}, "threshold_shift_V": -0.849, "largest_force_left_eV_per_angstrom": 0.074, "dopants": {"Ga": {"effective_coordination_number": 3.97, "oxygen_bond_angstrom": 1.857, "share_of_its_oxygens_on_Si": 0.29, "share_of_its_oxygens_on_Hf": 0.57}, "Sr": {"effective_coordination_number": 5.9, "oxygen_bond_angstrom": 2.609, "share_of_its_oxygens_on_Si": 0.33, "share_of_its_oxygens_on_Hf": 0.58}}, "Si_O_Si_bridges": 45, "oxygens_on_one_Si": 6, "O_O_bonds": 0}, "structure_from_the_learned_potentials": {"cell_angstrom": [10.5, 10.5, 29.0], "elements": "O O O O O O Si O Si Si Si O O O O O Si Si Si O O O O O O Si Si Si O O O Si O O O O Si O O O O Si O O O O Si Si O O Si Si O O Si O O O O O Si Si Si Si O O O Si O O O Si O O Hf O O Hf Hf Hf O O O Hf O O O O Hf O O O Hf O O Hf O O O O Hf O Hf O O Hf O O O O O O Hf Hf Hf O Hf Hf O O O Hf Hf O Hf O O O Hf O Hf O O O O O O O O Hf Hf O O Hf O Ga O Ga Sr O O Sr Ga Sr O O Ga O O Sr O O", "tags": "010001100100101110101101100111011110100001101111011100001100000110101010222211121121122122122121222111221222211122111111122211121211212121222211111111111111111111", "positions_angstrom": [[2.609, 7.785, 8.348], [7.09, 4.339, 11.648], [5.663, 5.964, 8.565], [4.306, 8.141, 6.4], [8.296, 1.01, 6.236], [4.82, 6.662, 13.596], [7.791, 0.491, 11.172], [8.242, 5.737, 7.56], [5.286, 4.387, 8.499], [8.729, 4.316, 11.519], [10.488, 8.053, 6.514], [6.395, 3.799, 7.489], [3.076, 3.055, 11.302], [2.153, 3.563, 5.78], [5.372, 3.652, 9.924], [1.1, 9.758, 9.67], [1.954, 4.09, 11.842], [8.825, 5.439, 6.073], [1.276, 8.193, 9.184], [3.838, 4.085, 7.837], [4.471, 1.089, 10.066], [2.345, 5.609, 12.363], [0.274, 1.742, 6.07], [7.36, 1.992, 10.737], [4.811, 9.17, 12.694], [6.728, 1.001, 6.566], [0.624, 3.317, 6.314], [3.272, 9.64, 13.126], [7.897, 7.001, 9.776], [9.356, 0.329, 10.776], [6.477, 1.127, 8.194], [5.647, 0.278, 9.301], [1.362, 3.378, 13.174], [6.722, 10.094, 10.326], [5.275, 2.264, 12.222], [6.797, 8.0, 7.584], [0.286, 3.486, 9.474], [1.538, 8.068, 5.996], [9.853, 0.628, 8.264], [2.889, 5.972, 6.324], [6.051, 10.086, 6.143], [2.507, 7.099, 11.689], [0.712, 1.958, 9.915], [4.785, 4.361, 5.42], [6.113, 8.558, 15.285], [1.148, 4.42, 10.476], [3.903, 1.696, 11.457], [0.04, 0.496, 9.691], [9.567, 6.902, 5.776], [9.273, 3.878, 10.021], [5.172, 7.591, 12.342], [8.206, 7.241, 11.362], [9.976, 4.324, 5.744], [4.895, 9.647, 8.464], [7.15, 6.618, 8.377], [6.222, 2.207, 5.583], [2.284, 8.38, 12.727], [1.404, 7.298, 10.525], [7.487, 4.775, 5.31], [0.604, 3.731, 7.868], [3.409, 4.463, 6.303], [5.507, 8.925, 7.146], [6.265, 3.812, 5.869], [6.246, 3.078, 11.15], [4.062, 7.213, 11.188], [0.049, 7.833, 8.165], [9.118, 8.451, 11.877], [2.859, 7.511, 6.764], [9.007, 5.888, 11.906], [9.984, 9.557, 6.165], [6.719, 7.407, 12.007], [9.77, 0.587, 6.657], [9.007, 3.644, 21.675], [2.014, 8.895, 21.682], [7.258, 10.308, 22.161], [3.758, 1.249, 23.69], [0.328, 4.953, 20.021], [3.402, 1.041, 17.426], [2.052, 3.52, 19.611], [5.509, 2.396, 23.263], [2.065, 4.628, 17.881], [8.277, 2.385, 18.473], [3.763, 8.94, 23.641], [10.285, 2.053, 17.072], [4.12, 2.562, 16.215], [2.011, 6.173, 21.873], [7.26, 6.499, 23.685], [7.469, 7.596, 19.759], [7.259, 5.058, 22.159], [2.01, 3.645, 21.678], [7.668, 9.212, 17.749], [5.513, 3.642, 21.676], [3.759, 10.308, 22.164], [9.27, 0.429, 16.922], [9.009, 8.893, 21.679], [7.1, 6.054, 18.492], [0.261, 6.499, 23.687], [5.508, 0.921, 21.875], [7.26, 1.25, 23.685], [9.219, 3.39, 12.729], [0.465, 6.086, 18.024], [0.282, 2.66, 18.94], [9.009, 2.396, 23.26], [3.761, 3.69, 23.635], [5.632, 4.764, 17.766], [2.012, 7.644, 23.265], [2.01, 0.922, 21.874], [0.259, 1.25, 23.688], [3.762, 6.497, 23.686], [3.772, 9.641, 20.01], [9.043, 5.195, 18.086], [3.597, 4.853, 20.009], [0.26, 10.31, 22.163], [3.76, 5.058, 22.159], [8.929, 8.956, 19.528], [2.254, 7.109, 18.776], [7.357, 0.797, 17.749], [3.811, 5.847, 18.272], [7.377, 4.811, 20.038], [1.576, 1.518, 16.537], [9.13, 8.678, 14.854], [5.51, 7.645, 23.261], [2.01, 2.396, 23.263], [0.259, 8.941, 23.638], [5.635, 9.1, 19.423], [5.331, 0.127, 17.981], [7.308, 10.323, 19.932], [9.01, 0.92, 21.873], [1.9, 8.978, 19.435], [5.508, 8.893, 21.676], [5.515, 6.533, 15.416], [10.31, 7.946, 18.486], [5.51, 6.17, 21.87], [0.206, 9.995, 20.04], [7.257, 8.941, 23.635], [3.112, 1.975, 19.062], [7.26, 3.692, 23.637], [6.751, 1.856, 16.198], [0.257, 3.692, 23.634], [0.26, 5.06, 22.16], [9.01, 7.645, 23.264], [9.011, 6.172, 21.873], [5.246, 7.306, 18.529], [9.086, 3.798, 19.607], [7.444, 6.658, 16.504], [10.374, 2.316, 13.673], [7.664, 0.212, 12.768], [7.774, 8.456, 16.054], [5.73, 0.36, 14.428], [6.302, 4.678, 15.094], [2.315, 9.815, 17.721], [8.888, 5.229, 14.962], [5.737, 3.444, 16.327], [2.215, 4.292, 15.417], [10.087, 3.11, 15.376], [0.447, 6.038, 16.112], [9.152, 9.67, 13.282], [3.786, 6.1, 16.24], [10.42, 0.485, 13.717], [0.925, 9.557, 15.678], [3.113, 0.542, 12.26], [3.219, 10.018, 14.665]]}, "structure_after_r2SCAN": {"cell_angstrom": [10.5, 10.5, 29.0], "elements": "O O O O O O Si O Si Si Si O O O O O Si Si Si O O O O O O Si Si Si O O O Si O O O O Si O O O O Si O O O O Si Si O O Si Si O O Si O O O O O Si Si Si Si O O O Si O O O Si O O Hf O O Hf Hf Hf O O O Hf O O O O Hf O O O Hf O O Hf O O O O Hf O Hf O O Hf O O O O O O Hf Hf Hf O Hf Hf O O O Hf Hf O Hf O O O Hf O Hf O O O O O O O O Hf Hf O O Hf O Ga O Ga Sr O O Sr Ga Sr O O Ga O O Sr O O", "tags": "010001100100101110101101100111011110100001101111011100001100000110101010222211121121122122122121222111221222211122111111122211121211212121222211111111111111111111", "positions_angstrom": [[2.609, 7.785, 8.348], [7.163, 4.336, 11.627], [5.663, 5.964, 8.565], [4.306, 8.141, 6.4], [8.296, 1.01, 6.236], [4.935, 6.599, 13.383], [7.86, 0.486, 11.134], [8.242, 5.737, 7.56], [5.286, 4.387, 8.499], [8.796, 4.31, 11.52], [10.488, 8.053, 6.514], [6.395, 3.799, 7.489], [3.147, 3.077, 11.244], [2.153, 3.563, 5.78], [5.417, 3.656, 9.918], [1.152, 9.781, 9.619], [2.045, 4.141, 11.766], [8.825, 5.439, 6.073], [1.281, 8.204, 9.18], [3.838, 4.085, 7.837], [4.53, 1.081, 10.076], [2.467, 5.645, 12.278], [0.274, 1.742, 6.07], [7.399, 1.983, 10.724], [4.927, 9.202, 12.567], [6.728, 1.001, 6.566], [0.624, 3.317, 6.314], [3.425, 9.669, 13.079], [7.964, 6.968, 9.731], [9.43, 0.357, 10.754], [6.477, 1.127, 8.194], [5.681, 0.258, 9.302], [1.448, 3.441, 13.097], [6.796, 10.084, 10.287], [5.33, 2.289, 12.217], [6.797, 8.0, 7.584], [0.33, 3.492, 9.468], [1.538, 8.068, 5.996], [9.853, 0.628, 8.264], [2.889, 5.972, 6.324], [6.051, 10.086, 6.143], [2.605, 7.15, 11.639], [0.786, 1.968, 9.883], [4.785, 4.361, 5.42], [6.393, 8.437, 14.926], [1.224, 4.454, 10.409], [3.964, 1.72, 11.449], [0.1, 0.516, 9.66], [9.567, 6.902, 5.776], [9.328, 3.862, 10.021], [5.272, 7.623, 12.205], [8.313, 7.241, 11.297], [9.976, 4.324, 5.744], [4.895, 9.647, 8.464], [7.15, 6.618, 8.377], [6.222, 2.207, 5.583], [2.415, 8.402, 12.726], [1.436, 7.347, 10.539], [7.487, 4.775, 5.31], [0.604, 3.731, 7.868], [3.409, 4.463, 6.303], [5.507, 8.925, 7.146], [6.265, 3.812, 5.869], [6.304, 3.087, 11.138], [4.128, 7.298, 11.057], [0.049, 7.833, 8.165], [9.263, 8.445, 11.734], [2.859, 7.511, 6.764], [9.08, 5.886, 11.88], [9.984, 9.557, 6.165], [6.83, 7.473, 11.91], [9.77, 0.587, 6.657], [9.572, 3.64, 21.36], [2.579, 8.891, 21.367], [7.822, 10.304, 21.846], [4.322, 1.245, 23.375], [0.858, 4.971, 19.696], [3.817, 0.99, 17.12], [2.583, 3.501, 19.322], [6.074, 2.392, 22.948], [2.569, 4.602, 17.603], [8.775, 2.457, 18.141], [4.327, 8.936, 23.326], [10.709, 1.875, 16.997], [4.631, 2.442, 15.861], [2.575, 6.169, 21.558], [7.825, 6.495, 23.37], [8.08, 7.698, 19.309], [7.824, 5.054, 21.844], [2.574, 3.641, 21.363], [7.833, 9.255, 17.368], [6.077, 3.638, 21.362], [4.323, 10.304, 21.849], [9.814, 0.146, 17.365], [9.574, 8.889, 21.364], [7.607, 6.085, 18.201], [0.825, 6.495, 23.372], [6.072, 0.917, 21.56], [7.824, 1.246, 23.37], [9.328, 3.386, 12.712], [0.988, 6.09, 17.746], [0.779, 2.648, 18.722], [9.573, 2.392, 22.946], [4.325, 3.687, 23.32], [6.136, 4.72, 17.445], [2.576, 7.64, 22.95], [2.574, 0.919, 21.559], [0.823, 1.247, 23.373], [4.326, 6.493, 23.371], [4.328, 9.614, 19.706], [9.553, 5.242, 17.768], [4.149, 4.8, 19.703], [0.824, 10.306, 21.848], [4.324, 5.054, 21.844], [9.535, 9.145, 19.04], [2.766, 7.075, 18.503], [7.717, 0.828, 17.597], [4.325, 5.806, 17.998], [7.901, 4.848, 19.733], [1.994, 1.526, 16.317], [9.451, 8.727, 14.69], [6.075, 7.641, 22.946], [2.574, 2.392, 22.948], [0.823, 8.937, 23.324], [6.196, 9.065, 19.115], [5.744, 0.191, 17.73], [7.817, 10.372, 19.616], [9.574, 0.916, 21.558], [2.486, 8.94, 19.18], [6.072, 8.889, 21.361], [5.895, 6.414, 15.086], [10.831, 7.985, 18.042], [6.075, 6.166, 21.556], [0.804, 9.977, 19.736], [7.822, 8.938, 23.32], [3.594, 1.945, 18.756], [7.824, 3.688, 23.322], [7.271, 1.816, 15.948], [0.821, 3.688, 23.319], [0.824, 5.056, 21.845], [9.575, 7.641, 22.949], [9.575, 6.168, 21.558], [5.742, 7.252, 18.303], [9.599, 3.845, 19.299], [7.836, 6.62, 16.19], [10.531, 2.283, 13.597], [7.812, 0.174, 12.718], [8.018, 8.42, 15.75], [5.96, 0.334, 14.356], [6.731, 4.606, 14.749], [2.811, 9.755, 17.441], [9.357, 5.155, 14.854], [6.224, 3.389, 16.029], [2.667, 4.173, 15.205], [10.311, 2.941, 15.337], [0.983, 6.059, 15.824], [9.392, 9.685, 13.112], [4.22, 6.006, 15.979], [10.645, 0.475, 13.557], [1.271, 9.196, 15.606], [3.17, 0.576, 12.254], [3.475, 10.014, 14.624]]}, "run_times": ["melt and quench of 2 cells with the learned potential PET-MAD, 64 runs (162 atoms): 2,303 to 5,479 s each on 4 vCPUs (AMD EPYC, Intel Xeon).", "r²SCAN relaxation, 128 runs (162 atoms): 106 to 926 s each on 16 vCPUs (AMD EPYC, Intel Xeon).", "HSE06 single point, 4 runs (162 atoms): 407 to 569 s each on 16 vCPUs (AMD EPYC)."]}